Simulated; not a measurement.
{"formula": "TlCuSe2", "space_group": "I-42d", "property": "relaxed structure and ground state", "method": {"name": "RPBE", "program": "dft", "in_general": "The crystal is relaxed with density functional theory in a plane-wave PAW code, using RPBE, a GGA functional, with spin. DFT starts from a learned potential's guess (PET-MAD or PET-OMat) where that lies near the starting structure, and from the starting structure too where the guess goes far. A few collinear magnetic orders are tried wherever a moment survives, and the relaxation keeps the starting symmetry unless such an order lowers it. All this is at 0 K, for perfectly ordered crystals, without zero-point energy, spin–orbit coupling, a Hubbard U or long-range dispersion forces."}, "structure": {"cell": {"a": 6.049, "c": 12.201}, "sites": [["Tl", "4a", 0, 0, 0], ["Cu", "4b", 0, 0, 0.5], ["Se", "8d", 0.2974, 0.25, 0.125]], "relaxed_in": "RPBE", "starting_structure": "a measured one from the Crystallography Open Database", "before_relaxation": {"space_group": "I-42d", "cell": {"a": 5.844, "c": 11.623}, "sites": [["Tl", "4a", 0, 0, 0], ["Cu", "4b", 0, 0, 0.5], ["Se", "8d", 0.27, 0.25, 0.125]]}}, "values": {"volume_Å3_per_atom": 27.9, "density_g_per_cm3": 6.34, "formation_energy_eV_per_atom": -0.204, "band_gap_eV": 0.0, "magnetic_order": "none"}, "measured": ["Measured at an unlisted temperature: a = 5.844 Å and c = 11.623 Å (Hahn et al., Zeitschrift für anorganische und allgemeine Chemie 271, 153, 1953; COD 1542209). The relaxed volume is 12.5% larger. In the measured cell, the relaxed fractional coordinates put every atom within 0.16 Å of its measured place."], "notes_on_the_results": {"notes": ["Relaxed TlCuSe₂: space group I-42d, 8 atoms in the primitive cell, 27.90 Å³ per atom, 6.34 g/cm³", "Neighbours: Tl has 4 Se at 2.80 Å [TlSe₄ tetrahedron, angles 107 to 114°]. Cu has 4 Se at 2.47 Å [CuSe₄ tetrahedron, angles 104 to 112°]. Se has 2 Cu at 2.47 Å (121° apart) and 2 Tl at 2.80 Å.", "DFT ends in this structure both from the starting structure and from a learned potential's guess.", "Formation energy: −0.204 eV per atom, from hcp Tl (space group P6_3/mmc), fcc Cu (space group Fm-3m) and trigonal Se (space group P3_121).", "Magnetism: no moments. No lower state came from starting with parallel spins.", "Band gap (RPBE): none, as the valence and conduction bands overlap, by at least 0.07 eV. The density of states at the Fermi level, averaged over about 0.1 eV, is 0.11 per eV per atom."]}, "run_times": {"this_calculation": ["RPBE single point, 6 runs (8 atoms): from 9 s (75 k-points, spin-polarised) to 22 s (392 k-points) on 4 vCPUs (AMD EPYC), summing to 68 s.", "RPBE relaxation, 2 runs (8 atoms): 10 s (75 k-points, 5 steps) and 17 s (200 k-points, 6 steps) on 4 vCPUs (AMD EPYC).", "RPBE single point with band energies, 3 runs (8 atoms, 200 k-points): from 8 s (bands at 15 k-points) to 26 s (bands at 112 k-points) on 4 vCPUs (AMD EPYC), summing to 43 s.", "RPBE single point with band energies (8 atoms, 200 k-points, bands at 301 k-points): 13 s on 16 vCPUs (AMD EPYC).", "Together these used 13 vCPU-minutes."]}}